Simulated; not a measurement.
{"formula": "Li4HgSb2", "space_group": "R-3m", "property": "relaxed structure and formation energy", "method": {"name": "r²SCAN+rVV10", "program": "dft"}, "notes": ["A learned potential took the relaxation's first steps, and DFT finished it. No distortion of lower symmetry was looked for, except any that an order of spins or orbitals brings, so the crystal may be unstable against one.", "The values with spin–orbit coupling rest on a further run, with no atom moved. All the others leave it out.", "The hull is built from a list of measured and predicted phases of these elements, in the same method. Most of those were relaxed by a learned potential and then loosely by DFT, which in a few left the potential's cell as it was.", "A label such as Li1 counts that element's sites, in the structure's order.", "The formation energy is relative to bcc Li, solid Hg and rhombohedral Sb.", "Our list of phases has no other structure of this formula, so none was compared.", "Without spin–orbit coupling, a narrow gap in r²SCAN+rVV10 of a compound of Sb, Te, Hg or Tl can be too wide as well as too narrow.", "With spin–orbit coupling a gap in r²SCAN+rVV10 is usually too narrow, so it needn't be nearer the real one than the gap without."], "caution": "Some of these results are doubtful; see the notes after them.", "values": {"formation_energy_eV_per_atom": -0.495, "energy_above_hull_meV_per_atom": 68, "cohesive_energy_eV_per_atom": 2.33, "band_gap_eV": 0.67, "gap_is_direct": false, "least_direct_gap_eV": 1.22, "density_g_per_cm3": 4.38, "volume_Å3_per_atom": 25.56, "magnetic_order": "none", "formation_energy_with_spin_orbit_eV_per_atom": -0.501, "band_gap_with_spin_orbit_eV": 0.45, "least_direct_gap_with_spin_orbit_eV": 1.05, "dimensions_of_bonding": 3, "is_polar": false, "nearest_neighbours_Å": {"Hg–Sb": 2.66, "Li–Sb": 2.81}, "neighbours": {"Li1": "4 Sb (3 at 2.86 and 1 at 2.91 Å) and 3 Li at 2.97 Å", "Li2": "3 Sb at 2.81 Å and 3 Li at 2.97 Å", "Hg": "2 Sb at 2.66 Å (180° apart)", "Sb": "1 Hg at 2.66 Å and 7 Li (3 at 2.81, 3 at 2.86 and 1 at 2.91 Å)"}, "shortest_distances_of_other_pairs_Å": {"Li–Hg": 3.59}, "lowest_mixture_of_other_formulas": [{"formula": "Li2Sb", "space_group": "P-62c", "share_of_atoms": 0.857, "formation_energy_eV_per_atom": -0.656, "structure_is_from": "the Materials Project"}, {"formula": "Hg", "share_of_atoms": 0.143}], "energy_above_that_mixture_meV_per_atom": 68}, "structure": {"cell": {"a": 4.818, "c": 26.702}, "sites": [["Li", "6c", 0, 0, 0.2088], ["Li", "6c", 0, 0, 0.4184], ["Hg", "3a", 0, 0, 0], ["Sb", "6c", 0, 0, 0.0998]], "relaxed_in": "r²SCAN+rVV10", "before_relaxation": {"source": "a calculated one from the Alexandria database", "space_group": "R-3m", "cell": {"a": 4.867, "c": 26.968}, "sites": [["Li", "6c", 0, 0, 0.2096], ["Li", "6c", 0, 0, 0.4222], ["Hg", "3a", 0, 0, 0], ["Sb", "6c", 0, 0, 0.1005]]}}, "notes_on_the_results": {"notes": ["With a gap as narrow as this crystal's, r²SCAN+rVV10 can put the wrong valley lowest, as it does in Ge.", "No moments survive from a start with parallel spins.", "The band gap is indirect, from the zone-boundary point k = (0, 0, 1.5) to a point near k = (0.48, 0, 0.99). The least direct gap lies at Γ. Here k is in the reciprocal axes of the conventional cell."], "on_the_method": {"known_error": "On compounds with a large volume per atom in our tests, it missed measured formation enthalpies by 0.06 eV per atom and volumes by 1.7% on average. Its competing phases and elements may have used any of our builds. Put on one zero, their energies agreed within 0.13 meV per atom in nine of ten, but about one magnetic run in fifty ended in another state."}}, "run_times": {"relaxation_and_ground_state": ["The learned potential PET-MAD, first guess at the structure, which DFT may not use (7 atoms): 14 s on 4 vCPUs (AMD EPYC).", "r²SCAN+rVV10 single point, 3 runs (7 atoms): from 6 s (75 k-points) to 11 s (256 k-points) on 4 vCPUs (Intel Xeon), summing to 24 s.", "r²SCAN+rVV10 relaxation (7 atoms, 108 k-points, 5 steps): 10 s on 4 vCPUs (Intel Xeon).", "r²SCAN+rVV10 single point with band energies, 3 runs (7 atoms, 196 k-points): from 16 s (bands at 95 k-points) to 17 s (bands at 12 k-points) on 4 vCPUs (Intel Xeon), summing to 49 s.", "r²SCAN+rVV10+SOC single point with band energies, 2 runs (7 atoms, 75 k-points): 3 s (bands at 10 k-points) and 8 s (with a search for the band edges over many further k-points) on 16 vCPUs.", "Together these used 9.4 vCPU-minutes."]}}